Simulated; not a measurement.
{"formula": "ZrMn4Al", "space_group": "F-43m", "property": "a calculation that gave no result", "of": {"calculation": "magnetocrystalline anisotropy", "settings": {"functional": "r2SCAN", "self-consistent": false}}, "method": {"name": "magnetocrystalline anisotropy, for the crystal as relaxed in r²SCAN", "program": "dft"}, "notes": ["The remaining notes are on the crystal's structure and ground state.", "r²SCAN can give a metal moments that are too large, or that the real one lacks, and can choose the wrong order."], "caution": "The crystal's structure or ground state is in some doubt; see the notes after the results.", "structure": {"cell": {"a": 7.09}, "sites": [["Zr", "4a", 0, 0, 0], ["Mn", "16e", 0.6235, 0.6235, 0.6235], ["Al", "4c", 0.25, 0.25, 0.25]], "relaxed_in": "r²SCAN", "starting_structure": "a calculated one from the Alexandria database"}, "ground_state": {"method": "r²SCAN", "program": "dft", "energy_above_hull_meV_per_atom": 82, "magnetic_order": "antiferromagnetic"}, "notes_on_the_results": {"notes": ["The anisotropy is not settled, since the spins' response to spin–orbit coupling comes out unstable. An unstable response may be the method's fault, or the calculated collinear order may be no minimum.", "The remaining notes are on the crystal's structure and ground state.", "In its magnetic order, a distortion strains the crystal by up to 1.3% and shifts atoms by up to 0.04 Å, which is averaged out in the structure that is given."]}, "run_times": {"this_calculation": ["r²SCAN single point with force-theorem magnetic anisotropy, stopped by an error, 3 runs (12 atoms, 216 k-points, spin-polarised): 40 to 63 s each on 16 vCPUs (AMD EPYC), summing to 2.5 min."]}}